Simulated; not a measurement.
{"reaction": "TiCl3(NHMe) → TiHCl3 + HN=CH2", "what": "β-Hydride elimination from NHMe in trichloro(methylamido)titanium, in the gas", "ligands": {"NHMe": "methylamido"}, "about": "Each species is calculated as one uncharged molecule in vacuum, in its lowest form found, whatever its form in a real solid, liquid or vapour. Molecules are chosen to fill series, and some have never been made.", "series": ["β-Hydride elimination from NHMe in MCl3(NHMe), in the gas", "β-Hydride elimination from X in TiCl3X, in the gas", "β-Hydride elimination from NHMe in Ti(NHMe)Z3, in the gas"], "method": {"program": "The DFT code, in Gaussian basis sets, with all electrons and scalar relativity (X2C).", "structures": "Shapes, conformers and spins were searched with the learned potential OrbMol-v2. The lowest few of each spin were then relaxed in PBE0-D3(BJ), which also gave the harmonic vibrations. That used x2c-TZVPPall on C and H, and the energies' basis on other atoms.", "energies": "Single points on those structures, each with a search for lower electronic states, in x2c-TZVPPall (quadruple zeta from K on) with added diffuse functions, and with no counterpoise correction. Open shells are unrestricted, and so is a singlet where that lowers it. Each species has the spin that is lowest in ωB97M-V, which is the main method. ωB97M(2) is a double hybrid.", "CCSD(T)": "On restricted Hartree–Fock orbitals, in x2c-TZVPPall, plus MP2's change on going to x2c-QZVPPall with added diffuse functions. Hf to Hg instead have cc-pwCVTZ-PP and cc-pwCVQZ-PP, with core potentials. The valence is correlated, with any shells just under it, and the rest is frozen. It isn't extrapolated to a complete basis.", "thermal_terms": "An ideal gas at 1 bar, of rigid rotors with PBE0-D3(BJ)'s unscaled harmonic vibrations. The entropy of modes under about 100 cm⁻¹ is damped by Grimme's formula. Only one conformer counts, so entropies and free energies of floppy molecules are rough. All the methods share these terms, and the spin–orbit shift.", "charges_and_bond_orders": "Intrinsic charges and spin populations come from the DFT code's own form of intrinsic atomic orbitals, and bond orders are Wiberg–Mayer indices in similar orbitals.", "spin_orbit_coupling": "Only degenerate radicals' first-order lowering is counted, from their PBE0 orbitals, or for a free atom from the DFT code's built-in PBE atom."}, "check_against_measurements": "This kind of step is unchecked, as the check had no such case. On 16 measured enthalpies of reductive elimination (of H2, CH4, SiH4 or a halogen, mostly from groups 13 and 14), ωB97M-V is off by a mean of 11 kJ/mol (3.7%), and passes the marks that were set beforehand.", "check_of_the_search": "Of 139 random reactions that were searched again, with 2.5 times the effort and other random starts, 0 of 263 species and 2 of 32 saddles came out over 4 kJ/mol lower. The largest fall in a barrier was 41 kJ/mol (13%). The reaction enthalpies moved by a mean of 0.1 kJ/mol (0.04%). That leaves out 1 whose repeat hadn't ended.", "products_less_reactants": {"enthalpy_at_298_K_kJ_per_mol": {"ωB97M-V": 228.6, "PBE0-D3(BJ)": 251.0, "r²SCAN-D4": 252.5, "ωB97M(2)": 242.5, "CCSD(T)": 237.6}, "agreement": "The 5 values agree on its sign. They span 24 kJ/mol, or 10% of ωB97M-V's.", "its_parts_kJ_per_mol": {"ωB97M-V electronic energy": 246.5, "spin–orbit shift": 0.0, "PBE0-D3(BJ) zero-point energy": -19.0, "heating to 298 K": 1.1}, "PBE0-D3(BJ)_entropy_at_298_K_J_per_mol_K": 152, "ωB97M-V_Gibbs_energy_at_1_bar_kJ_per_mol": {"298 K": 183, "500 K": 151, "700 K": 119}, "D3(BJ)_dispersion's_part_of_PBE0's_value_kJ_per_mol": 10.9}, "barrier": {"path": "One step, in the reactant's spin, in which a hydrogen moves from the ligand's β carbon to the centre, through a four-membered ring. No other mechanism was searched, and one may be faster.", "search": "It's the lowest found in 16 tries with the learned potential OrbMol-v2, refined in PBE0-D3(BJ). It was followed downhill to both sides in PBE0-D3(BJ) too.", "check_against_measurements": "This reaction counts as unchecked, as the check had too few cases like it. A check on 9 measured activation energies (of β-hydride elimination from alkyls of B, Al and Ga, and of the decay of SiH4, Si2H6 and GeH4) missed its marks, as only 5 gave a saddle in PBE0. With ωB97M-V added for such saddles, 9 of the same cases give one, and ωB97M-V is off by a mean of 10 kJ/mol (6.3%), and most on Si2H6, whose saddle lies under its products. Its changes between like molecules are 83% off, and too few are clear for a verdict.", "notes": ["In enthalpy the saddle lies below the separate products, so parting those takes more than this barrier."], "from_the_separate_reactants_to_the_saddle_without_tunnelling": {"enthalpy_at_298_K_kJ_per_mol": {"ωB97M-V": 203.3, "PBE0-D3(BJ)": 215.3, "r²SCAN-D4": 214.3, "ωB97M(2)": 211.9, "CCSD(T)": 207.4}, "agreement": "The 5 values agree on its sign. They span 12 kJ/mol, or 6% of ωB97M-V's.", "its_parts_kJ_per_mol": {"ωB97M-V electronic energy": 216.3, "spin–orbit shift": 0.0, "PBE0-D3(BJ) zero-point energy": -10.7, "heating to 298 K": -2.3}, "PBE0-D3(BJ)_entropy_at_298_K_J_per_mol_K": -12, "ωB97M-V_Gibbs_energy_at_1_bar_kJ_per_mol": {"298 K": 207, "500 K": 209, "700 K": 210}, "D3(BJ)_dispersion's_part_of_PBE0's_value_kJ_per_mol": -1.6}, "saddle_in_PBE0-D3(BJ)": {"imaginary_wavenumber_cm⁻¹": 255, "breaking": [{"bond": "C–H", "length_Å": 2.104, "order": 0.11}, {"bond": "Ti–N", "length_Å": 2.212, "order": 0.37}], "forming": [{"bond": "Ti–H", "length_Å": 1.697, "order": 0.74}], "moving_hydrogen's_intrinsic_charge_e": -0.2, "centre's_intrinsic_charge_e": 1.16, "atoms_Å": "Ti 0.000 0.000 0.000; Cl -0.731 1.401 -1.563; Cl 0.330 0.454 2.121; Cl 2.053 -0.332 -0.707; C -2.062 -1.613 0.532; N -2.153 -0.345 0.369; H -0.114 -1.673 -0.263; H -2.595 -2.343 -0.080; H -1.515 -1.997 1.390; H -2.726 -0.081 -0.428"}}, "rates": {"method": "Transition-state theory for this one path, with no tunnelling or recrossing. It's capped where the step or its reverse would outrun the collisions of hard spheres 5 Å across. It's the forward rate alone, in the high-pressure limit, so a small molecule at a reactor's pressure can be far slower, and a surface far faster. The rates aren't checked against measurements, and an error of 10 kJ/mol changes one 8-fold at 300 °C. The methods share their entropies, whose error can be tenfold too, and isn't in the spread.", "200 °C": {"log10_of_the_rate_per_s": {"ωB97M-V": -10.0, "PBE0-D3(BJ)": -11.3, "r²SCAN-D4": -11.2, "ωB97M(2)": -11.0, "CCSD(T)": -10.5}, "spread_across_methods_in_powers_of_ten": 1.3, "in_ωB97M-V": {"set_by": "the saddle", "ΔH_kJ_per_mol": 202, "log10_of_the_prefactor_of_exp(−ΔH/RT)_per_s": 12.3}}, "300 °C": {"log10_of_the_rate_per_s": {"ωB97M-V": -6.0, "PBE0-D3(BJ)": -7.1, "r²SCAN-D4": -7.0, "ωB97M(2)": -6.8, "CCSD(T)": -6.4}, "spread_across_methods_in_powers_of_ten": 1.1, "in_ωB97M-V": {"set_by": "the saddle", "ΔH_kJ_per_mol": 202, "log10_of_the_prefactor_of_exp(−ΔH/RT)_per_s": 12.4}}, "400 °C": {"log10_of_the_rate_per_s": {"ωB97M-V": -3.1, "PBE0-D3(BJ)": -4.1, "r²SCAN-D4": -4.0, "ωB97M(2)": -3.8, "CCSD(T)": -3.5}, "spread_across_methods_in_powers_of_ten": 0.9, "in_ωB97M-V": {"set_by": "the saddle", "ΔH_kJ_per_mol": 202, "log10_of_the_prefactor_of_exp(−ΔH/RT)_per_s": 12.5}}}, "species": [{"species": "TiCl3(NHMe)", "name": "trichloro(methylamido)titanium", "formula": "CH4Cl3NTi", "spin": "singlet", "starts_relaxed": {"by the learned potential": 16, "by DFT, until clearly higher": 1}, "in_PBE0-D3(BJ)": {"bonds_to_the_centre": [{"ligand": "Cl", "count": 1, "distances_Å": {"Ti–Cl": 2.185}, "bond_order": 1.02, "relaxed_force_constant_N_per_m": 248, "ligand's_intrinsic_charge_e": -0.35}, {"ligand": "Cl", "count": 2, "distances_Å": {"Ti–Cl": 2.197}, "bond_order": 0.96, "relaxed_force_constant_N_per_m": 239, "ligand's_intrinsic_charge_e": -0.38}, {"ligand": "NHMe", "count": 1, "distances_Å": {"Ti–N": 1.829}, "bond_order": 1.22, "relaxed_force_constant_N_per_m": 395, "ligand's_intrinsic_charge_e": -0.13}], "angles_degrees": {"Cl–Ti–Cl": [109, 113], "Cl–Ti–N": [107]}, "centre's_charge_e": {"intrinsic": 1.24, "Bader": 2.08}, "dipole_moment_D": 3.56, "highest_filled_level_eV": -8.0, "orbital_gap_eV": 5.03, "zero_point_energy_kJ_per_mol": 151.9, "entropy_at_298_K_J_per_mol_K": 410, "strongest_harmonic_infrared_bands_[cm⁻¹,km/mol]": [[504, 357], [674, 98], [1118, 82], [3029, 33], [3574, 67]], "atoms_Å": "Ti 0.000 0.000 0.000; Cl -0.583 1.862 -0.982; Cl 0.717 0.294 2.056; Cl 1.503 -1.144 -1.122; C -1.584 -2.360 0.664; N -1.506 -1.032 0.096; H -0.599 -2.674 1.015; H -1.918 -3.089 -0.079; H -2.265 -2.385 1.519; H -2.386 -0.681 -0.262"}}, {"species": "TiHCl3", "name": "trichlorohydridotitanium", "formula": "HCl3Ti", "spin": "singlet", "starts_relaxed": {"by the learned potential": 16, "by DFT, until clearly higher": 3}, "in_PBE0-D3(BJ)": {"bonds_to_the_centre": [{"ligand": "H", "count": 1, "distances_Å": {"Ti–H": 1.659}, "bond_order": 0.88, "relaxed_force_constant_N_per_m": 193, "ligand's_intrinsic_charge_e": -0.21}, {"ligand": "Cl", "count": 3, "distances_Å": {"Ti–Cl": 2.163}, "bond_order": 1.07, "relaxed_force_constant_N_per_m": 265, "ligand's_intrinsic_charge_e": -0.32}], "angles_degrees": {"Cl–Ti–Cl": [115, 116], "Cl–Ti–H": [103]}, "centre's_charge_e": {"intrinsic": 1.16, "Bader": 1.99}, "dipole_moment_D": 0.17, "highest_filled_level_eV": -9.65, "orbital_gap_eV": 6.21, "zero_point_energy_kJ_per_mol": 27.7, "entropy_at_298_K_J_per_mol_K": 336, "strongest_harmonic_infrared_bands_[cm⁻¹,km/mol]": [[114, 4], [404, 9], [452, 59], [573, 292], [1842, 123]], "atoms_Å": "Ti 0.000 0.000 0.000; H 0.394 -1.609 0.091; Cl 0.156 0.405 -2.119; Cl 1.512 0.925 1.239; Cl -2.007 0.037 0.805"}}, {"species": "HN=CH2", "name": "methanimine", "formula": "CH3N", "smiles": "C=N", "spin": "singlet"}], "run_times": ["search over shapes, conformers and spins, with the learned potential OrbMol-v2, 3 runs (5 to 10 atoms): 16 to 34 s each on 4 vCPUs (AMD EPYC).", "PBE0-D3(BJ) relaxations and vibrations, in the DFT code, 3 runs (5 to 10 atoms): 31 to 227 s each on 4 vCPUs (AMD EPYC).", "single points in four functionals, with PBE0's charges and bond orders, in the DFT code, 4 runs (5 to 10 atoms): 21 to 153 s each on 4 vCPUs (AMD EPYC).", "CCSD(T) in a triple-zeta basis, and MP2 in a quadruple-zeta one, in the DFT code, 2 runs (10 atoms): 81 to 97 s each on 16 vCPUs (AMD EPYC).", "CCSD(T) in a triple-zeta basis, and MP2 in a quadruple-zeta one, in the DFT code (5 atoms): 16 s on 8 vCPUs (AMD EPYC).", "CCSD(T) in a triple-zeta basis, and MP2 in a quadruple-zeta one, in the DFT code (5 atoms): 10 s on 4 vCPUs (AMD EPYC).", "search for the saddle point, with the learned potential OrbMol-v2 (10 atoms): 163 s on 4 vCPUs (AMD EPYC).", "PBE0-D3(BJ) saddle search and vibrations, in the DFT code (10 atoms): 690 s on 4 vCPUs (AMD EPYC)."]}